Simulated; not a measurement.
{"formula": "HfRuAl", "space_group": "Cmcm", "property": "Bader charges", "method": {"name": "r²SCAN, with Bader's analysis of the density", "program": "our DFT code", "known_error": "In our tests on over 100 crystals, our DFT code's and VASP's mean charges of an element differed by 0.01 e in the median, and by about 0.3 e at most, in perchlorates, where our DFT code's match a calculation with all the electrons."}, "notes": ["A Bader charge is not an oxidation state: in a salt it's usually smaller, and in an alloy it also counts how the atoms share the space.", "Our own script averages the atoms' charges, and gives any maximum of the density on a bond between two like atoms of a non-metal or metalloid to those atoms.", "Electrons between the atoms, as in an electride, count as an atom's unless the density has a maximum there.", "The values leave out spin–orbit coupling."], "values": {"mean_charges_e": {"Hf": 1.54, "Ru": -2.94, "Al": 1.4}, "mean_basin_volumes_Å3": {"Hf": 14.4, "Ru": 27.3, "Al": 8.8}}, "structure": {"cell": {"a": 4.096, "b": 9.245, "c": 5.323}, "sites": [["Hf", "4c", 0, 0.2862, 0.25], ["Ru", "4c", 0, 0.5908, 0.25], ["Al", "4a", 0, 0, 0]], "relaxed_in": "r²SCAN", "starting_structure": "a calculated one from the Alexandria database"}, "ground_state": {"method": "r²SCAN", "program": "our DFT code", "energy_above_hull_meV_per_atom": 76, "magnetic_order": "none"}, "run_times": {"this_property": ["Our DFT code, r²SCAN single point with Bader charges (6 atoms, 960 k-points): 33 s on 4 vCPUs (AMD EPYC)."]}}